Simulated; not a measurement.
{"formula": "Cu2WO4", "space_group": "P-1", "property": "point defect", "of": {"defect": "interstitial O"}, "method": {"name": "HSE06 supercell at one k-point, with the atoms held where r²SCAN left them after a search in PBEsol, and corrected for its size", "program": "VASP 6.6.1, with our DFT code for the band gap and the permittivities, and pydefect 0.10.1 for the correction", "known_error": "This sort of defect wasn't checked systematically, but donors' levels deeper than 0.1 eV were 0.3 eV from measured ones on average, and anion vacancies' 0.5 eV."}, "notes": ["Charges from 0 to −2 were calculated, in a supercell of 84 atoms whose images lie 10.1 Å apart. There, at one mean-value k-point, away from Γ, VASP relaxed ten defect structures with PBEsol, and then, with r²SCAN, the best at each charge that the defect held. A relaxation stops, often at its first step in the second functional, once it is predicted to gain under 4 meV more in the first or 8 meV in the second, and that gain is counted. One that runs out of steps may have up to 50 meV left. The size correction (after Kumagai and Oba) uses a static permittivity of 10.8 to 12.5 by axis.", "Only its likeliest places were calculated, so a lower one may have been missed.", "The remaining notes are on the crystal's structure and ground state.", "r²SCAN binds monovalent Cu in oxides too weakly against divalent Cu and the metal, by about 0.1 eV for each Cu atom in our test against measurement. So it makes Cu₂O unstable against CuO and Cu, though the real one is stable.", "r²SCAN puts Cu's and Ag's filled d levels too high, so such a compound's gap is typically 0.8 to 1.5 eV too narrow, and can close."], "caution": "Some of these results are doubtful; see the notes after them.", "structure": {"cell": {"a": 5.861, "b": 7.89, "c": 8.142, "alpha": 110.19, "beta": 95.1, "gamma": 93}, "sites": [["Cu", "1a", 0, 0, 0], ["Cu", "1b", 0, 0, 0.5], ["Cu", "2i", 0.1283, 0.3617, 0.0481], ["Cu", "2i", 0.143, 0.2423, 0.3368], ["Cu", "2i", 0.2193, 0.7041, 0.4013], ["W", "2i", 0.3475, 0.638, 0.7747], ["W", "2i", 0.4913, 0.072, 0.8201], ["O", "2i", 0.1341, 0.6645, 0.6025], ["O", "2i", 0.1389, 0.5415, 0.8754], ["O", "2i", 0.2493, 0.0652, 0.6696], ["O", "2i", 0.2801, 0.8215, 0.2472], ["O", "2i", 0.2921, 0.9226, 0.9488], ["O", "2i", 0.4196, 0.2871, 0.0086], ["O", "2i", 0.4342, 0.1735, 0.2867], ["O", "2i", 0.489, 0.4536, 0.658]], "relaxed_in": "r²SCAN", "starting_structure": "a calculated one from the Materials Project"}, "values": {"stable_charges": null, "transition_levels": null}, "ground_state": {"method": "r²SCAN", "program": "our DFT code", "energy_above_hull_meV_per_atom": 54, "magnetic_order": "none"}, "notes_on_the_results": {"notes": ["VASP then ran HSE06 on three of the defect's structures and on the perfect cell, with the atoms held. Those are the states that were stable in r²SCAN or might become so, and the hybrid hasn't tested any other charge. The valence-band top is the perfect cell's highest level, moved by r²SCAN's step from its k-point to the true top, and the gap of 2.3 eV is HSE06's by our DFT code. These values leave out spin–orbit coupling, which narrows the ground state's gap by 0.05 eV.", "Its levels in HSE06 aren't settled, since not every run finished soundly.", "Counting from the valence-band top, the study from r²SCAN's energies, in the same gap, has (0/−1) at 0.75 eV; (−1/−2) at 1.50 eV.", "These further numbers aren't settled. By HSE06's own states, at −1 and −2, (−1/−2) lies 0.80 eV below the conduction-band bottom.", "The remaining notes are on the crystal's structure and ground state.", "Learned potentials relaxed some other structures of this formula and put them higher, and DFT didn't calculate them, so one may still be lower."]}, "run_times": {"this_property": ["Our DFT code, r²SCAN single point (28 atoms, 36 k-points): 11 s on 16 vCPUs (AMD EPYC).", "Our DFT code, HSE06 single point with band energies (28 atoms, 48 k-points, bands at 4 k-points): 4.4 min on 32 vCPUs (AMD EPYC).", "Our DFT code, r²SCAN single point with band energies (28 atoms, 60 k-points, bands at 4 k-points): 11 s on 16 vCPUs (AMD EPYC).", "Our DFT code, r²SCAN DFPT Γ-point phonons, permittivity and Born charges with their ground state (28 atoms, 72 k-points, further k-points of its own for the field's response): 3.0 min on 16 vCPUs (AMD EPYC).", "pydefect, finite-size charge corrections, 8 runs: 2 to 3 s each on 4 vCPUs (AMD EPYC), summing to 21 s.", "Its runs, timed or not, include those on the perfect crystal, and the semilocal search for the defect's structures."]}}